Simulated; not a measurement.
{"formula": "HfZr2NiRh2In3", "space_group": "Amm2", "property": "orbital make-up of the electronic states", "method": {"name": "r²SCAN, with Löwdin's projections of the states", "program": "our DFT code", "known_error": "In our tests on 61 crystals, our DFT code and VASP agreed within 0.05 eV on a centre and 1 point on a share nine times in ten, but another choice of orbitals often changes a share by 10 to 60% of itself, and typically moves a centre by 0.1 eV, or by 0.3 for an early metal's d and 0.7 for a metal's p."}, "notes": ["Our DFT code projects the states on free atoms' orbitals, made orthogonal by Löwdin's method, and our own script averages over energy, so counts and shares are approximate.", "A shell's centre is the mean energy of the middle 80% of its filled states, over all its element's atoms, and its marks are the means around their 10% and 90% points. Its count includes its share of the bonds, so a formally empty shell has one too.", "Energies are from the Fermi level, and states are counted down to −12 eV, or −17 for Hf 5d, Zr 4d, In 5s and In 5p. A shell may have gaps between its marks, so its centre is a mean and needn't be a level. Weight in a distant band can pull a mark far out, and the centre too.", "Densities of states are of both spins, and are converged to about 5%, except beside narrow peaks and in dips. Those at the Fermi level are averaged over about 0.1 eV, so beside a steep edge they take in its tail.", "The rest of the states lies in shells that aren't named, such as most elements' outer s, or in no orbital, as between the atoms. Most metals' empty p shells aren't projected on, so their neighbours' counts and shares take in part of that weight.", "These states are calculated without spin–orbit coupling, which would split Hf 5d and In 5p."], "values": {"filled_shells": {"Hf 5d": {"electrons_per_atom": 2.9, "centre_eV": -2.4, "lower_mark_eV": -5.3, "upper_mark_eV": -0.4}, "Zr 4d": {"electrons_per_atom": 2.9, "centre_eV": -2.23, "lower_mark_eV": -5.0, "upper_mark_eV": -0.4}, "Ni 3d": {"electrons_per_atom": 8.9, "centre_eV": -1.75, "lower_mark_eV": -2.7, "upper_mark_eV": -0.8}, "Rh 4d": {"electrons_per_atom": 8.3, "centre_eV": -2.78, "lower_mark_eV": -3.9, "upper_mark_eV": -1.4}, "In 5s": {"electrons_per_atom": 1.1, "centre_eV": -6.21, "lower_mark_eV": -8.4, "upper_mark_eV": -2.4}, "In 5p": {"electrons_per_atom": 2.4, "centre_eV": -2.86, "lower_mark_eV": -6.2, "upper_mark_eV": -0.5}}, "states_at_the_fermi_level_per_eV_per_atom": 0.41, "mean_states_per_eV_per_atom_in_ranges_from_the_fermi_level": {"−1.5 to 0 eV": 0.73, "−0.3 to 0 eV": 0.7, "0 to 0.3 eV": 0.28, "0 to 1.5 eV": 0.46}, "shares_at_the_fermi_level_percent": {"Zr 4d": 27, "In 5p": 24, "Rh 4d": 19, "Hf 5d": 12, "Ni 3d": 10, "In 5s": 1, "the rest": 7}, "states_at_the_fermi_level_per_eV_per_atom_of_its_element": {"Hf 5d": 0.43, "Zr 4d": 0.51, "Ni 3d": 0.36, "Rh 4d": 0.35, "In 5s": 0.018, "In 5p": 0.29}}, "structure": {"cell": {"a": 3.361, "b": 12.975, "c": 7.537}, "sites": [["Hf", "2a", 0, 0, 0], ["Zr", "4d", 0, 0.2006, 0.3995], ["Ni", "2a", 0, 0, 0.5991], ["Rh", "4e", 0.5, 0.1653, 0.098], ["In", "2b", 0.5, 0, 0.3386], ["In", "4e", 0.5, 0.1302, 0.73]], "relaxed_in": "r²SCAN", "starting_structure": "a calculated one from the Open Quantum Materials Database"}, "ground_state": {"method": "r²SCAN", "program": "our DFT code", "energy_above_hull_meV_per_atom": 4, "magnetic_order": "none"}, "notes_on_the_results": {"notes": ["Within 1.5 eV of the Fermi level the density of states, per eV and atom and averaged over about 0.1 eV, is highest (1.34) at the lower end of that range. Within 1.5 eV of the Fermi level it is lowest (0.25) at +0.25 eV."]}, "run_times": {"this_property": ["Our DFT code, r²SCAN single point with density of states (9 atoms, 396 k-points, 2,000-point k-mesh for the density of states): 55 s on 16 vCPUs (AMD EPYC)."]}}